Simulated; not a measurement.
{"formula": "La3PdSn2", "space_group": "Pnma", "property": "relaxed structure and formation energy", "method": {"name": "r²SCAN", "program": "dft", "known_error": "On alloys and other crystals with few anions or none in our tests, it missed measured formation enthalpies by 0.05 eV per atom and volumes by 1.5% on average. Its competing phases and elements may have used any of our builds. Put on one zero, their energies agreed within 0.13 meV per atom in nine of ten, but about one magnetic run in fifty ended in another state."}, "notes": ["A learned potential took the relaxation's first steps, and DFT finished it. No distortion of lower symmetry was looked for, except any that an order of spins or orbitals brings, so the crystal may be unstable against one.", "The values with spin–orbit coupling rest on a further run, with no atom moved and the spins started along c. All the others leave it out.", "The hull is built from a list of measured and predicted phases of these elements, in the same method. Most of those were relaxed by a learned potential and then loosely by DFT, which in a few left the potential's cell as it was.", "In our tests the cohesive energies of 22 transition metals missed by 0.4 eV per atom on average, and a compound carries its elements' errors in proportion.", "The states at the Fermi level are averaged over about 0.1 eV.", "A label such as La1 counts that element's sites, in the structure's order.", "The formation energy is relative to double hcp La, fcc Pd (ferromagnetic in r²SCAN, unlike the real metal; the moments lower that metal by about 10 meV per Pd atom) and grey Sn.", "Our list of phases has no other structure of this formula, so none was compared.", "r²SCAN puts grey tin, the reference for Sn, about 0.1 eV per atom too far below white tin, the metal (against the real difference in Mehl et al., arXiv:2010.07168). So a metal's formation energy can be about 0.1 eV too high for each Sn atom, as our fit to measured intermetallics also finds, with a wide scatter. That changes its energy above the hull only where elemental Sn is a competing phase.", "r²SCAN can give a metal moments that are too large, or that the real one lacks, and can choose the wrong order."], "caution": "Some of these results are doubtful; see the notes after them.", "values": {"formation_energy_eV_per_atom": -0.939, "energy_above_hull_meV_per_atom": 0, "cohesive_energy_eV_per_atom": 4.68, "band_gap_eV": 0.0, "states_at_fermi_level_per_eV_per_atom": 0.38, "unenhanced_sommerfeld_coefficient_mJ_per_K2_per_mol_of_atoms": 0.9, "density_g_per_cm3": 6.82, "volume_Å3_per_atom": 30.87, "magnetic_order": "ferromagnetic", "kind_of_order_is_decided_in_this_method": false, "net_moment_μB_per_formula_unit": 0.95, "formation_energy_with_spin_orbit_eV_per_atom": -0.942, "band_gap_with_spin_orbit_eV": 0.0, "states_at_fermi_level_with_spin_orbit_per_eV_per_atom": 0.39, "dimensions_of_bonding": 3, "is_polar": false, "nearest_neighbours_Å": {"Pd–Sn": 2.85, "La–Pd": 3.12}, "neighbours": {"La1": "1 Pd at 3.12 Å and 5 Sn (2 at 3.28, 2 at 3.34 and 1 at 3.54 Å)", "La2": "2 Pd at 3.14 Å, 5 Sn (4 at 3.34 to 3.40 and 1 at 3.92 Å) and 5 La (1 at 3.66, 2 at 4.11 and 2 at 4.21 Å)", "La3": "3 Pd at 3.25 Å, 5 Sn (3 at 3.34 and 2 at 3.41 Å) and 6 La (1 at 3.66, 4 at 4.11 and 1 at 4.22 Å)", "Pd": "3 Sn at 2.85 Å and 6 La (1 at 3.12, 2 at 3.14 and 3 at 3.25 Å)", "Sn1": "1 Pd at 2.85 Å and 8 La at 3.34 to 3.92 Å", "Sn2": "2 Pd at 2.85 Å (111° apart) and 7 La (2 at 3.28, 4 at 3.34 and 1 at 3.35 Å)"}, "lowest_mixture_of_other_formulas": [{"formula": "La4Sn3", "space_group": "I-43d", "share_of_atoms": 0.583, "formation_energy_eV_per_atom": -0.931, "structure_is_by_analogy": true}, {"formula": "La2Pd2Sn", "space_group": "P4/mbm", "share_of_atoms": 0.417, "formation_energy_eV_per_atom": -0.951, "structure_is_by_analogy": true}], "energy_above_that_mixture_meV_per_atom": 0}, "structure": {"cell": {"a": 12.76, "b": 4.677, "c": 12.414}, "sites": [["La", "4c", 0.0559, 0.25, 0.1303], ["La", "4c", 0.2273, 0.25, 0.803], ["La", "4c", 0.3783, 0.25, 0.0538], ["Pd", "4c", 0.1225, 0.25, 0.3723], ["Sn", "4c", 0.3085, 0.25, 0.4988], ["Sn", "4c", 0.4892, 0.25, 0.8103]], "relaxed_in": "r²SCAN", "before_relaxation": {"source": "a calculated one from the Alexandria database", "space_group": "Pnma", "cell": {"a": 12.791, "b": 4.696, "c": 12.22}, "sites": [["La", "4c", 0.0527, 0.25, 0.1276], ["La", "4c", 0.2289, 0.25, 0.8027], ["La", "4c", 0.3781, 0.25, 0.054], ["Pd", "4c", 0.1223, 0.25, 0.3712], ["Sn", "4c", 0.308, 0.25, 0.5019], ["Sn", "4c", 0.4918, 0.25, 0.8083]]}}, "notes_on_the_results": {"notes": ["The relaxed crystal is itself among the listed phases, one from Alexandria.", "The magnetic order is undecided, since a rougher run with opposed spins, which are slight within the atomic spheres, ended near or below parallel spins and wasn't followed up."]}, "run_times": {"relaxation_and_ground_state": ["The learned potential PET-MAD, first guess at the structure, which DFT may not use (24 atoms): 10 s on 4 vCPUs (AMD EPYC).", "r²SCAN single point (24 atoms, 12 k-points, spin-polarised): 91 s on 4 vCPUs (Intel Xeon).", "r²SCAN single point, 12 runs: from 26 s (24 atoms, 126 k-points) to 2.7 min (48 atoms, 54 k-points, spin-polarised, light settings) on 16 vCPUs (Intel Xeon), summing to 13 min.", "r²SCAN relaxation, 2 runs (24 atoms, 72 k-points): 48 s (6 steps) and 2.1 min (spin-polarised, 5 steps) on 16 vCPUs (Intel Xeon).", "r²SCAN single point with band energies (24 atoms, 126 k-points, bands at 81 k-points, spin-polarised): 4.6 min on 16 vCPUs (Intel Xeon).", "r²SCAN single point with density of states (24 atoms, 32 k-points, 256-point k-mesh for the density of states, spin-polarised): 1.9 min on 16 vCPUs (Intel Xeon).", "r²SCAN+SOC single point with density of states (24 atoms, 32 k-points, 256-point k-mesh for the density of states): 5.6 min on 16 vCPUs (Intel Xeon).", "Together these used 7.6 vCPU-hours."]}}